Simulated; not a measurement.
{"formula": "RaAg2GeS4", "space_group": "I-42m", "property": "Bader charges", "method": {"name": "r²SCAN, with Bader's analysis of the density", "program": "our DFT code", "known_error": "In our tests on over 100 crystals, our DFT code's and VASP's mean charges of an element differed by 0.01 e in the median, and by about 0.3 e at most, in perchlorates, where our DFT code's match a calculation with all the electrons."}, "notes": ["A Bader charge is not an oxidation state: in a salt it's usually smaller, and in an alloy it also counts how the atoms share the space.", "Our own script averages the atoms' charges, and gives any maximum of the density on a bond between two like atoms of a non-metal or metalloid to those atoms.", "The values leave out spin–orbit coupling.", "The remaining notes are on the crystal's structure and ground state.", "Nearly all the compounds of Ra from which the hull is built are copies of like elements' compounds, so a missing competing phase is likelier than usual.", "r²SCAN puts Cu's and Ag's filled d levels too high, so such a compound's gap is typically 0.6 to 1.1 eV too narrow, and can close."], "structure": {"cell": {"a": 6.841, "c": 8.367}, "sites": [["Ag", "4d", 0, 0.5, 0.25], ["Ra", "2a", 0, 0, 0], ["Ge", "2b", 0, 0, 0.5], ["S", "8i", 0.1874, 0.1874, 0.3467]], "relaxed_in": "r²SCAN", "starting_structure": "a calculated one, made by putting other elements into a structure from the Materials Project or the Crystallography Open Database, with its cell estimated from like compounds, by learned potentials and a fit to DFT's volumes"}, "values": {"mean_charges_e": {"Ag": 0.4, "Ra": 1.56, "Ge": 1.44, "S": -0.95}, "mean_basin_volumes_Å3": {"Ag": 22.6, "Ra": 29.8, "Ge": 12.6, "S": 27.0}}, "ground_state": {"method": "r²SCAN", "program": "our DFT code", "energy_above_hull_meV_per_atom": 0, "magnetic_order": "none"}, "run_times": {"this_property": ["Our DFT code, r²SCAN single point with Bader charges (8 atoms, 192 k-points): 22 s on 4 vCPUs (Intel Xeon)."]}}